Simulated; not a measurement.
{"material": "amorphous Al₅₄B₂₆Si₂₀ oxynitride with 50% N", "nominal_atomic_percent": {"Al": 23.68, "B": 11.4, "N": 28.07, "O": 28.07, "Si": 8.77}, "how_its_cells_were_made": "The learned potential PET-MAD-S 1.6 cooled 6 melts of about 101 atoms (starting temperature 3800 to 4300 K) at 110 to 120 K/ps, with its pressure corrected to DFT's, to 45% of their starting temperature, and then to 300 K in a few ps. VASP, in r²SCAN+rVV10 without spin, then relaxed each glass's atoms and volume at 0 K. Springs kept the hot anions from pairing. So fast a quench leaves more disorder than a real glass has, and the composition may really crystallise or unmix.", "caution": "Some of these results are doubtful; see the notes after them.", "cell": "Number 1 of 6. One cell's values scatter about the glass's.", "atoms_in_the_cell": {"Al": 23, "B": 11, "N": 28, "O": 27, "Si": 9}, "structure": {"method": "A learned potential's quench, last relaxed in r²SCAN+rVV10 by our DFT code.", "cubic_cell_side_angstrom": 10.17, "positions_angstrom": {"Al": [[1.76, 4.04, 4.4], [4.17, 5.82, 1.74], [3.8, 1.35, 7.11], [0.19, 4.87, 7.53], [9.39, 1.82, 9.97], [8.29, 6.47, 2.54], [2.86, 6.13, 9.24], [3.8, 7.57, 7.34], [0.0, 8.38, 3.82], [8.05, 9.43, 9.17], [8.86, 7.7, 7.0], [8.94, 3.24, 5.69], [6.57, 4.7, 3.83], [1.11, 1.9, 5.85], [6.12, 6.11, 8.07], [3.33, 4.58, 7.05], [6.75, 3.6, 0.93], [9.19, 1.04, 3.65], [5.25, 0.25, 0.09], [6.05, 3.53, 6.66], [9.19, 4.39, 0.33], [1.94, 3.74, 9.8], [10.03, 9.18, 1.36]], "B": [[8.32, 3.52, 2.87], [6.7, 9.43, 4.12], [8.07, 4.06, 8.53], [6.97, 6.08, 5.51], [8.4, 6.65, 9.21], [6.21, 7.13, 3.35], [1.21, 0.94, 8.32], [5.83, 2.09, 2.6], [1.97, 4.94, 2.06], [0.34, 7.21, 5.56], [0.27, 3.16, 1.97]], "N": [[8.96, 7.91, 8.8], [1.88, 4.68, 8.24], [9.09, 5.36, 8.98], [2.48, 5.25, 0.76], [6.51, 9.19, 10.13], [1.59, 8.67, 1.17], [5.71, 8.52, 3.97], [2.36, 2.3, 4.58], [6.78, 3.12, 2.77], [3.25, 9.96, 3.51], [8.0, 3.09, 9.75], [6.12, 4.94, 5.56], [7.45, 10.01, 7.33], [7.58, 0.21, 4.35], [9.65, 8.38, 5.53], [7.38, 6.53, 4.15], [9.5, 1.44, 5.47], [2.03, 1.2, 7.21], [5.55, 1.77, 1.13], [1.17, 7.05, 4.39], [4.28, 5.87, 7.93], [4.69, 0.04, 6.03], [9.28, 2.42, 2.49], [0.96, 4.18, 2.69], [2.62, 7.91, 8.71], [0.43, 3.11, 0.5], [8.24, 4.78, 1.84], [7.02, 6.49, 9.66]], "O": [[8.92, 3.74, 7.37], [6.84, 7.45, 2.01], [4.97, 1.78, 3.62], [4.93, 0.6, 8.46], [2.81, 5.26, 5.44], [3.59, 7.75, 5.43], [5.42, 8.19, 7.62], [10.09, 1.4, 8.41], [3.77, 9.56, 0.74], [0.03, 6.37, 6.62], [6.71, 4.35, 8.1], [3.36, 7.5, 2.88], [1.73, 0.3, 9.44], [4.68, 7.04, 0.58], [3.08, 2.26, 2.01], [7.18, 2.29, 6.11], [4.97, 4.23, 1.06], [7.35, 6.7, 6.71], [0.04, 9.96, 2.99], [3.38, 2.72, 9.68], [8.41, 4.05, 4.23], [2.94, 5.24, 3.12], [5.35, 5.97, 3.11], [9.45, 7.73, 2.28], [4.35, 3.05, 6.9], [0.58, 3.75, 5.79], [9.09, 0.1, 0.3]], "Si": [[3.33, 1.55, 3.48], [2.37, 9.07, 9.87], [6.21, 7.61, 0.44], [7.96, 0.81, 5.99], [2.95, 8.93, 2.16], [4.16, 2.77, 0.89], [5.74, 9.75, 7.35], [2.78, 6.6, 4.31], [4.27, 9.18, 4.73]]}}, "density": {"method": "The volume that VASP's r²SCAN+rVV10 gave after the learned potential's quench.", "known_error": "It was 4% from the measured density (root mean square) in 45 oxide glasses and dense films.", "g_per_cm3": 2.87}, "thermal_conductivity": {"method": "Calculated by the harmonic theory of Allen and Feldman, in r²SCAN+rVV10 without spin, by our plane-wave PAW DFT code. That relaxed the cell's atoms again at its volume, to 0.003 eV/Å, and found its force constants by perturbation theory, at 500 eV and Γ. They were interpolated to 4×4×4 wavevectors, with the long-ranged forces of the Born charges. A mode's diffusivity sums its couplings to the others by the heat flux, and we gave that sum's delta function a Gaussian's standard deviation of 1.8 meV, which is four spacings of the lower half of the modes. The modes have Bose–Einstein statistics, and the structure is frozen at every temperature. Anharmonicity, the long free paths of sound waves, any electrons' heat and a film's interfaces are left out.", "known_error": "It usually reads low, and it failed its check on films. For about 55 bulk oxide glasses at room temperature, it gave a median 0.8 of the measured value, and 0.65 to 1.1 for eight in ten. About a quarter of those were measured as diffusivities, which we multiplied by our own heat capacities. For 19 oxide and nitride films the median was 0.8 too, but that range was 0.5 to 1.6, and it predicted the changes between one laboratory's films no better than assuming none. In–Zn and In–Ga–Zn oxides read 0.45 to 0.75, and no oxide of Hf or Zr could be checked. Other temperatures are nearly unchecked, and the cold values can be much lower still, as Si₃N₄'s was at 100 K.", "cautions": ["Some of these results are doubtful; see the notes after them."], "at_300_k_w_per_m_k": 1.25, "along_x_y_and_z_at_300_k_w_per_m_k": [1.22, 1.21, 1.33], "by_temperature_w_per_m_k": {"100 K": 0.481, "150 K": 0.76, "200 K": 0.974, "250 K": 1.13, "300 K": 1.25, "400 K": 1.41, "500 K": 1.5, "600 K": 1.56}, "notes_on_the_results": {"cautions": ["In this cell, halving or doubling the Gaussian changes the value at 100 K by 14%."]}}, "dielectric_response": {"method": "Perturbation theory in r²SCAN+rVV10 by our DFT code, on a shifted 2×2×2 mesh, with the ions' part from the harmonic modes at Γ. One soft mode can dominate that part in a cell.", "known_error": "These weren't themselves checked against measurements. In 356 oxide cells both constants were a median 2% above those of a method in VASP, whose static constant erred by about 25% against measured oxides. That one was 1.6 to 1.8 times too high for five of nine films with much La or Zr, and only 0.4 to 0.6 of the four highest measured constants, those of Nb₂O₅, SrTa₂O₆, LaLuO₃ and a bismuth borate.", "electronic_dielectric_constant": 3.35, "static_dielectric_constant": 7.78, "mean_born_charges_e": {"Al": 2.75, "B": 2.0, "N": -2.2, "O": -1.96, "Si": 3.26}}, "notes_on_the_results": {"caution": ["In this cell, as last relaxed in r²SCAN+rVV10 by our DFT code, boron has only two neighbours within 2 Å at 1 of 11 sites. The learned potential's fast quench often leaves such atoms, which a real glass needn't have. In r²SCAN+rVV10, cells with them typically have a harmonic mode at 1,800 to 2,100 cm⁻¹, which cells without them lack."]}, "run_times": ["r²SCAN+rVV10 relaxation, perturbation theory with a field and Allen–Feldman sums in our DFT code (98 atoms): 292 s on 16 vCPUs (AMD EPYC)."]}